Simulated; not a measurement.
{"formula": "V4Ni2P3", "space_group": "Amm2", "property": "magnetic moments under pressure", "method": {"name": "r²SCAN, from cells of slightly less and more volume with the shape and atoms relaxed, at 0 K", "program": "dft", "known_error": "In our tests of r²SCAN on three strongly magnetic metals, the net moment's fall with pressure was within 12% of the measured one in two of them, but three times too small in YFe₂, and in 29 crystals whose d ln m/d ln V was 1 or more, another meta-GGA found no magnetic order in half, and typically differed by a factor of two in the rest."}, "notes": ["The remaining notes are on the crystal's structure and ground state.", "r²SCAN can give a metal moments that are too large, or that the real one lacks, and can choose the wrong order."], "values": {"log_moment_slope_with_log_volume": 5.22, "hydrostatic_bulk_modulus_GPa": 190}, "structure": {"cell": {"a": 3.389, "b": 10.503, "c": 6.044}, "sites": [["V", "2a", 0, 0, 0], ["V", "2b", 0.5, 0, 0.3338], ["V", "4d", 0, 0.1984, 0.377], ["Ni", "4e", 0.5, 0.1305, 0.7073], ["P", "2a", 0, 0, 0.6036], ["P", "4e", 0.5, 0.1693, 0.0724]], "relaxed_in": "r²SCAN", "starting_structure": "a calculated one, made by putting other elements into a structure from the Materials Project or the Crystallography Open Database and relaxing it with the learned potential PET-OMat"}, "ground_state": {"method": "r²SCAN", "program": "dft", "energy_above_hull_meV_per_atom": 12, "magnetic_order": "antiferromagnetic"}, "notes_on_the_results": {"notes": ["With 2% less and more volume (steps of 0.02 in ln V), and the shape and atoms relaxed, in the same magnetic order, the pressure changes by +4.01 and −3.60 GPa, which is a bulk modulus of 190 GPa. Each 1% of volume changes a by 0.43%, b by 0.31% and c by 0.26%.", "The integral of the spin density's size, which is 0.43 μB per atom, changes by −10.44% when squeezed and by +10.43% when stretched, so d ln m/d ln V is 5.22."]}, "run_times": {"this_property": ["r²SCAN relaxation in a fixed cell, 6 runs (18 atoms, 432 k-points, spin-polarised): from 37 s (1 step) to 2.4 min (5 steps) on 16 vCPUs (AMD EPYC), summing to 8.7 min."]}}